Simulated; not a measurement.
{"property": "capture of carriers at a defect's level", "host": "β-Si₃N₄", "formula": "Si3N4", "space_group": "P6_3/m", "defect": "an interstitial Ag", "symbol": "Ag_i", "level": "(-2/-3)", "series": ["Capture at the levels of Ag_i in β-Si₃N₄", "Capture at the (-2/-3) level of Ag_i in β-Si₃N₄, alone and with a neighbouring defect", "Capture at the (-2/-3) level of interstitials in β-Si₃N₄", "Capture at the (-2/-3) level of interstitial Ag, in several hosts"], "method": "Every value is calculated by DFT, and not measured, in our plane-wave PAW DFT code. Each is under its method's name: the screened hybrid HSE06; DD-r²SCAN, which is r²SCAN with a share of 1/ε∞ = 0.248 of unscreened exact exchange; the middle-range hybrid HISS; or plain r²SCAN, whose gap is too narrow. The cell has 168 sites, on r²SCAN's lattice, with one mean-value k-point and smooth cutoffs centred on 480 eV (HSE06 and HISS) and 510 eV (DD-r²SCAN and r²SCAN). Each charge's start came from a search of many sites, shapes and spins in r²SCAN and HSE06. HSE06 relaxed those starts. To find two states that a downhill path joins, one charge's structure is then given the other charge and relaxed. Each method relaxed both states at those spins, and followed each along the line through the minima, with closed shells kept unpolarised. Lower electronic states were searched for at both minima's structures, and not at the other points. The points take a looser SCF tolerance than the default, which moved a test's energy by under 0.2 meV. Where the carrier leaves its orbital on the defect, the difference of the two curves is extended as a straight line. Levels have Kumagai and Oba's correction (Phys. Rev. B 89, 195205), and count from that method's own band edges. The ions beyond the cell are added, as a second vibration that a point charge displaces, to the relaxation energies, Huang–Rhys factors, light, barriers and cross-sections. Cross-sections follow Alkauskas, Yan and Van de Walle (Phys. Rev. B 90, 075202), on each method's anharmonic curves. All take HSE06's electron–phonon coupling with the bands within 26 meV of the edge, uncorrected for the cell's charge, and a point charge's Sommerfeld factor at HSE06's harmonic mean mass. That analysis is by our own code. There is no spin–orbit coupling, dispersion term, vibrational entropy or narrowing of the gap by vibrations.", "lab_check": {"result": "This kind missed most of the marks that were set before it was compared with measurements. Only its levels passed. The figures are HSE06's, mostly for Si, Ge and GaN, and no gate oxide or silicon nitride was checked.", "levels": "Passed in HSE06 and DD-r²SCAN, and missed in the other two. 55 of 57 were found, and missed by 0.13 eV on average (10% of the gap), and by up to 0.67. DD-r²SCAN's missed by 0.13, HISS's by 0.18 and r²SCAN's by 0.28. Differences within a host missed by 0.14 eV, which is 90% of their mean size, though those over 0.2 eV had the right sign in 93% of pairs. The only three in oxides (Ga₂O₃ and ZnO) were all about 0.4 eV too shallow (34 to 71% of their depth). HSE06's gaps of GaN and AlN are 8% too narrow, and the other hybrids' 5 to 16% too wide. Oxides' gaps may be further off.", "relaxation_energies": "Missed. 20 were too large by 0.17 eV on average (53% of the measured mean), as an offset and not a factor, and the other hybrids' were larger still. In GaN about 0.07 eV of that comes from how the measured ones are defined. Changes within a host were good to 28%, and those over 0.1 eV had the right sign in 96% of pairs. Ten phonon energies were 37% too low, largely as they leave out the ions beyond the cell.", "light": "Missed. All 16 energies were too low, by 0.45 eV on average (17%; DD-r²SCAN's missed by 12% and HISS's by 11%) and by up to 1.3 in ZnO, though changes over 0.2 eV within a host all had the right sign. Ten widths in GaN were within 11% on average, but their order was unreliable.", "cross_sections": "Missed badly. 30 of 44 got a value. The 16 that release under three times their relaxation energy were off by a median factor of 10, and by up to 10⁵. The other 14 were off by a median factor of about 6,000, and by up to 10¹⁰ or more, nearly all too low, as were all 7 at attractive centres.", "barriers": "Missed. The cross-sections' own had a value for only 11, which missed by 0.02 eV on average, or as much as their size. Of the 16 classical barriers on the curves, 8 were under 0.1 eV, and the rest were 0.12 to 2.3 eV. So a high barrier or a small cross-section here doesn't show that the real capture is slow."}, "known_error": "A random sample, of 69 levels of 25 defects, was repeated in HSE06 in a cell about twice as large, at one k-point. In gaps over 2 eV the levels moved by 0.3% of the gap on average, the relaxation energies by 1.5% of their mean and the barriers by 5% of theirs. In narrower gaps those were 1.3%, 7% and 27%, the last mostly in a few cases. Cross-sections typically moved under twofold, but at worst by over 10⁵ (in Ge). By the later, fuller set of those repeats, about one in nine distances between the minima, and one in seven Huang–Rhys factors, moved by 10% or more. Searching 26 crossings in all coordinates changed their barriers by about 20% of their mean, and lowered 5 by over 0.1 eV. In a small cell, VASP's HSE06 repeated 172 sums of the two relaxation energies to 0.3% of their mean in the wider gaps, and to 0.5% in the narrower. In one more it ended in another electronic state, and was 55% higher. A barrier that rests on an extended curve is rough. Searching 47 defects again, with three times the random moves, found a state that was over 0.1 eV lower at 5 of their 154 stable charges (3%), all in oxides.", "definitions": "Q is the mass-weighted distance along the straight line from the higher charge's minimum (x = 0) to the lower's (x = 1). A charge's relaxation energy is its energy at the other's structure above its own minimum. Its phonon energy is from the cell's curvature along Q about that minimum, and its Huang–Rhys factor counts the phonons in its relaxation. A barrier on the curves is the least classical energy at which the two states meet, with the carrier at its band's edge. Tunnelling or a crossing off the line can make a real activation energy far lower, and a repulsive centre's field adds to it. Marcus's is (released − λ)²/4λ, for the mean relaxation energy λ, where the two are within twofold. A capture is inverted if it releases more than the final charge's relaxation energy. Light's energies are vertical ones, between the level and that band's edge. They're given where they lie in the gap and both charges keep the carrier on the defect, and don't show that it glows. A width is at half height, for a Gaussian. It takes one vibration along the line for all those in the cell, and so is narrower than they would give wherever soft and stiff ones both take part. A cross-section is for direct capture by many phonons alone, into one final structure, and is the coefficient over √(3kT/m), with the density-of-states mass. It leaves out capture through excited or hydrogen-like states, other vibrations, Auger capture and light, so a real one can be far larger. The carrier is taken to be in its band, though many oxides trap holes by themselves. A host's atom between the sites, with an empty site beside it, has sometimes just swung aside by about 1 Å, with its bonds whole. A small v is a vacancy.", "notes_with_values_in_HSE06_unless_they_name_another_method": ["Some of these results are doubtful; see the notes after them."], "band_gap_eV": {"HSE06": 5.77, "DD-r²SCAN": 6.95, "HISS": 6.62, "r²SCAN": 4.99}, "level_above_valence_band_eV": {"HSE06": 5.23, "DD-r²SCAN": 5.93, "HISS": 5.89, "r²SCAN": 4.62}, "distance_between_the_minima_u½Å": {"HSE06": 1.2, "DD-r²SCAN": 1.21, "HISS": 1.26, "r²SCAN": 1.17}, "longest_move_of_an_atom_Å": {"HSE06": 0.1, "DD-r²SCAN": 0.11, "HISS": 0.11, "r²SCAN": 0.11}, "part_of_each_relaxation_energy_from_ions_beyond_the_cell_eV": 0.21, "states": [{"charge": -2, "net_spin_μB": 1, "structure_in_HSE06": "One Ag lies between the sites, with 7 N at 2.55 to 2.98 Å and 5 Si at 2.63 to 2.92 Å. Of the host's other atoms, these have drawn together: Si–Si from 2.91 to 2.37 Å and Si–N from 3.11 to 1.93 Å. Only an atom's twelve nearest neighbours are counted, and others may be as near as the last.", "relaxation_energy_eV": {"HSE06": 0.77, "DD-r²SCAN": 0.82, "HISS": 0.82, "r²SCAN": 0.77}, "phonon_energy_meV": {"HSE06": 56, "DD-r²SCAN": 59, "HISS": 56, "r²SCAN": 58}, "Huang_Rhys_factor": {"HSE06": 12.0, "DD-r²SCAN": 12.0, "HISS": 12.0, "r²SCAN": 11.0}}, {"charge": -3, "net_spin_μB": 0, "structure_in_HSE06": "One Ag lies between the sites, with 7 N at 2.53 to 2.97 Å and 5 Si at 2.56 to 2.89 Å. Of the host's other atoms, these have drawn together: Si–Si from 2.91 to 2.23 Å and Si–N from 3.11 to 1.85 Å. Only an atom's twelve nearest neighbours are counted, and others may be as near as the last.", "relaxation_energy_eV": {"HSE06": 0.78, "DD-r²SCAN": 0.85, "HISS": 0.82, "r²SCAN": 0.8}, "phonon_energy_meV": {"HSE06": 60, "DD-r²SCAN": 64, "HISS": 59, "r²SCAN": 64}, "Huang_Rhys_factor": {"HSE06": 11.0, "DD-r²SCAN": 12.0, "HISS": 12.0, "r²SCAN": 11.0}}], "electron_capture": {"reaction": "Ag_i(-2) + e⁻ → Ag_i(-3)", "centre": "repulsive", "energy_released_eV": {"HSE06": 0.54, "DD-r²SCAN": 1.02, "HISS": 0.73, "r²SCAN": 0.37}, "barrier_on_the_curves_eV": {"HSE06": 0.02, "DD-r²SCAN": 0.01, "HISS": 0.0, "r²SCAN": 0.06}, "Marcus's_barrier_eV": {"HSE06": 0.02, "DD-r²SCAN": 0.01, "HISS": 0.0, "r²SCAN": 0.05}, "emitted_light_eV": {"DD-r²SCAN": 0.17}, "absorbed_light_that_frees_the_carrier_eV": {"HSE06": 1.31, "DD-r²SCAN": 1.84, "HISS": 1.55, "r²SCAN": 1.14}, "doubts_on_the_cross_section": "A point charge overstates the repulsion of so heavy or weakly screened a carrier.", "direct_multiphonon_cross_section_at_300_K_cm²": {"HSE06": 2.2e-21, "DD-r²SCAN": 3.5e-21, "HISS": 3.9e-21, "r²SCAN": 5.8e-22}, "its_range_among_the_hybrids_in_decades": 0.2, "in_HSE06": {"coupling_eV_per_u½Å": 0.011, "coupling_taken_at": "Ag_i(-3)", "Sommerfeld_factor_at_300_K": 1.1e-05, "coefficient_at_300_K_cm³_per_s": 3.1e-14, "cross_section_cm²": {"150 K": 7.4e-23, "450 K": 1e-20}, "its_activation_energy_near_300_K_eV": 0.11}}, "hole_capture": {"reaction": "Ag_i(-3) + h⁺ → Ag_i(-2)", "centre": "attractive", "energy_released_eV": {"HSE06": 5.23, "DD-r²SCAN": 5.93, "HISS": 5.89, "r²SCAN": 4.62}, "barrier_on_the_curves_eV": {"HSE06": "over 2.5", "DD-r²SCAN": "over 2.5", "HISS": "over 2.5", "r²SCAN": "over 2.5"}, "Marcus's_barrier_eV": {"HSE06": "over 2.5", "DD-r²SCAN": "over 2.5", "HISS": "over 2.5", "r²SCAN": "over 2.5"}, "emitted_light_eV": {"HSE06": 4.46, "DD-r²SCAN": 5.11, "HISS": 5.07, "r²SCAN": 3.84}, "its_width_at_0_K_eV": {"HSE06": 0.57, "DD-r²SCAN": 0.59, "HISS": 0.58, "r²SCAN": 0.57}, "absorbed_light_that_frees_the_carrier_eV": {"DD-r²SCAN": 6.78}, "doubts_on_the_cross_section": "In HSE06 the capture releases over three times its relaxation energy, where one vibration gives far too little, and other routes usually take over. An attractive centre often captures much faster through its hydrogen-like states.", "direct_multiphonon_cross_section_at_300_K_cm²": {"HSE06": "under 1e-24", "DD-r²SCAN": "under 1e-24", "HISS": "under 1e-24", "r²SCAN": "under 1e-24"}, "in_HSE06": {"coupling_eV_per_u½Å": 0.013, "coupling_taken_at": "Ag_i(-2)", "Sommerfeld_factor_at_300_K": 62.0}}, "agreement_between_methods": {"the_level_lies": {"in the gap's upper half": "HSE06, DD-r²SCAN, HISS and r²SCAN"}, "the_lower_barrier_on_the_curves_is": {"the electron's": "HSE06, DD-r²SCAN, HISS and r²SCAN"}, "the_electron's_capture_is": {"not inverted": "HSE06, HISS and r²SCAN", "inverted": "DD-r²SCAN"}, "the_hole's_capture_is": {"inverted": "HSE06, DD-r²SCAN, HISS and r²SCAN"}, "range_of_λ_among_the_hybrids_as_percent_of_its_mean": 8}, "atoms_in_HSE06": {"orbital_that_takes_the_carrier": "By Löwdin's projections at x = 0.5 and one k-point, which can make like atoms differ, it has 25% on Ag1 (mostly s), 15% on Si2 (mostly p), 15% on Si3 (mostly p), 7% on N2 (mostly p) and 7% on Si1 (mostly p), and 3% on the half of the atoms that is furthest from the defect.", "bonds_and_near_distances_that_change_most_Å_from_-2_to_-3": ["Si2–Si3 2.373 → 2.228", "Si4–N2 1.931 → 1.847", "Si3–N3 1.866 → 1.946", "N4–Si2 1.867 → 1.946", "N1–Ag1 2.556 → 2.621", "Si1–N5 1.733 → 1.785"], "columns": "atom | place at x = 0, in Å from the defect's middle | move to x = 1, in Å | moments at x = 0 and 1, in μB", "nearest_atoms": ["Ag1 | 0.00 0.00 0.00 | 0.00 0.02 0.00 | 0.14 0.00", "N1 | 2.56 -0.04 0.00 | 0.07 -0.01 0.00 | 0.02 0.00", "Si1 | 0.36 -2.60 0.00 | -0.04 0.08 0.00 | 0.05 0.00", "Si2 | -2.03 -1.33 -1.19 | -0.07 0.02 0.07 | 0.17 0.00", "Si3 | -2.03 -1.33 1.19 | -0.06 0.02 -0.07 | 0.17 0.00", "N2 | -1.39 -2.69 0.00 | -0.02 -0.05 0.00 | 0.08 0.00", "N3 | -1.23 -1.75 2.81 | -0.01 0.00 -0.01 | 0.00 0.00", "N4 | -1.23 -1.75 -2.81 | -0.01 0.00 0.01 | 0.00 0.00", "N5 | 0.28 -4.33 0.00 | 0.02 0.03 0.00 | 0.01 0.00", "Si4 | -1.43 -4.62 0.00 | 0.02 0.04 0.00 | 0.01 0.00"]}, "curves_in_HSE06": {"columns": "x | Q in u½Å | the cell's energy in eV above its own minimum, of Ag_i(-2) | of Ag_i(-3). Brackets mark a point that the curve leaves out, as one charge's electrons are changing their state there or before it, and a dash one that wasn't obtained.", "points": ["-2.25 | -2.70 | 2.534 | –", "-1.63 | -1.96 | 1.390 | (3.193)", "-1.06 | -1.27 | 0.594 | 2.127", "-0.50 | -0.60 | 0.137 | 1.218", "0.00 | 0.00 | 0.000 | 0.570", "0.25 | 0.30 | 0.034 | 0.329", "0.50 | 0.60 | 0.139 | 0.150", "0.75 | 0.90 | 0.314 | 0.038", "1.00 | 1.20 | 0.564 | 0.000", "1.48 | 1.78 | 1.257 | 0.151", "1.95 | 2.34 | 2.229 | 0.615", "2.41 | 2.89 | 3.501 | 1.416", "2.88 | 3.46 | 5.148 | 2.617"]}, "host_crystal": {"primitive_cell_Å": ["0.0000 0.0000 -2.9061", "3.8027 -6.5865 0.0000", "-7.6055 0.0000 0.0000"], "supercell_matrix": [[0, 2, 1], [0, 1, -1], [-4, -1, 0]], "nearest_image_Å": 13.2, "means_over_directions_in_r²SCAN": {"optical_permittivity": 4.02, "static_permittivity": 7.75, "mean_longitudinal_optical_phonon_meV": 130}, "masses_of_one_band_and_valley_in_HSE06": {"electron": {"density_of_states": 0.71, "harmonic_mean": 0.47}, "hole": {"density_of_states": 1.0, "harmonic_mean": 0.96}}}, "notes_on_the_results": {"notes_with_values_in_HSE06_unless_they_name_another_method": ["Ag_i(-2) is never the lowest charge (a negative U), by at least 0.06 eV: -1 and -3 are equal at 5.29 eV from the valence band's edge."]}, "run_times": ["HSE06 relaxation and search for lower electronic states in our DFT code, 3 runs (169 atoms): 18 to 27 s each on one H200.", "HSE06 in our DFT code: both charges' relaxations, the points of both curves, and the searches for lower electronic states (169 atoms): 124 s on one H200.", "HSE06 relaxation of the perfect supercell, and band edges in the primitive cell, in our DFT code (168 atoms): 27 s on one H200.", "HSE06 electron–phonon couplings with the band edges in our DFT code (169 atoms): 94 s on one H200.", "DD-r²SCAN in our DFT code: both charges' relaxations, the points of both curves, and the searches for lower electronic states (169 atoms): 186 s on one H200.", "DD-r²SCAN relaxation of the perfect supercell, and band edges in the primitive cell, in our DFT code (168 atoms): 17 s on one H200.", "HISS in our DFT code: both charges' relaxations, the points of both curves, and the searches for lower electronic states (169 atoms): 225 s on one H200.", "HISS relaxation of the perfect supercell, and band edges in the primitive cell, in our DFT code (168 atoms): 37 s on one H200.", "r²SCAN in our DFT code: both charges' relaxations, the points of both curves, and the searches for lower electronic states (169 atoms): 489 s on 32 vCPUs (AMD EPYC).", "r²SCAN relaxation of the perfect supercell, and band edges in the primitive cell, in our DFT code (168 atoms): 12 s on 32 vCPUs (AMD EPYC)."]}